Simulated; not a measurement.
{"formula": "SrO2", "space_group": "C2/c", "property": "elastic stiffness", "method": {"name": "r²SCAN, from the stresses under strains of about 1% with the atoms relaxed, at 0 K", "program": "dft", "known_error": "In our tests of r²SCAN on semiconductors and insulators without moments, the bulk modulus was typically 6% from the measured one (167 crystals), and the shear modulus 4%, mostly too high (57)."}, "notes": ["The constants are the independent ones, in Voigt's notation, with x along a and y in the plane of a and b.", "The first three moduli are a polycrystal's, as Hill's means of Reuss's and Voigt's bounds, and they give the sound speeds and the Debye temperature. The hydrostatic bulk modulus is a single crystal's, in the limit of zero pressure. The minimum conductivity is Cahill's estimate of what vibrations alone would carry in the same solid fully disordered, at high temperature, and isn't the crystal's.", "An elastically stable crystal can still have unstable vibrations.", "The remaining notes are on the crystal's structure and ground state.", "The gap in r²SCAN is typically 20 to 30% too narrow, by our tests."], "values": {"bulk_modulus_GPa": 68.0, "shear_modulus_GPa": 31.5, "young_modulus_GPa": 81.9, "poisson_ratio": 0.3, "elastically_stable": true, "elastic_constants_GPa": {"C11": 147, "C12": 59.3, "C13": 69.0, "C22": 94.1, "C23": 28.8, "C33": 115, "C44": 27.5, "C55": 43.4, "C66": 28.8, "C15": -5.6, "C25": -16.1, "C35": -10.7, "C46": -5.2}, "density_g_per_cm3": 4.42, "hydrostatic_bulk_modulus_GPa": 61.5, "bulk_modulus_bounds_GPa": [61.5, 74.4], "shear_modulus_bounds_GPa": [29.9, 33.2], "universal_anisotropy_index": 0.76, "bulk_over_shear_modulus": 2.15, "young_moduli_along_x_y_z_GPa": [83.7, 65.7, 80.7], "linear_compressibilities_along_x_y_z_per_TPa": [-0.02, 9.43, 6.84], "longitudinal_sound_speed_km_per_s": 4.99, "transverse_sound_speed_km_per_s": 2.67, "mean_sound_speed_km_per_s": 2.98, "debye_temperature_K": 360, "minimum_lattice_thermal_conductivity_W_per_m_K": 0.95}, "measured": ["Measured on SrO2 (tetragonal, I4/mmm): density 4.78 g/cm³ (298 K).", "Measured on SrO2 (tetragonal, I4/mmm): density 4.7 g/cm³."], "structure": {"cell": {"a": 7.241, "b": 3.811, "c": 7.443, "beta": 118.89}, "sites": [["Sr", "4e", 0, 0.1621, 0.25], ["O", "8f", 0.2347, 0.1639, 0.082]], "relaxed_in": "r²SCAN", "starting_structure": "a calculated one from the Open Quantum Materials Database"}, "ground_state": {"method": "r²SCAN", "program": "dft", "energy_above_hull_meV_per_atom": 6, "magnetic_order": "none"}, "notes_on_the_results": {"notes": ["The remaining notes are on the crystal's structure and ground state.", "The crystal lies 6 meV per atom above another structure of this formula, one from OQMD in space group C2/c too but with its atoms arranged differently."]}, "run_times": {"this_property": ["r²SCAN relaxation in a fixed cell for the elastic constants, 5 runs (6 atoms, 240 k-points): from 9 s (2 steps) to 12 s (3 steps) on 4 vCPUs (AMD EPYC), summing to 54 s.", "r²SCAN relaxation in a fixed cell for the elastic constants, 4 runs (6 atoms, 240 k-points): from 6 s (4 steps) to 9 s (5 steps) on 16 vCPUs (AMD EPYC), summing to 29 s.", "Together these used 11 vCPU-minutes."]}}